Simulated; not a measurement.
{"formula": "KCu3F8", "space_group": "C2/m", "property": "magnetic ordering temperature, exchange couplings and magnons", "method": {"name": "r²SCAN fit to collinear orders' energies, with a classical Monte Carlo", "program": "The DFT code and UppASD 6.0.2", "known_error": "Our tests had too few crystals with such spins to give its error."}, "notes": ["The couplings are from the energies of collinear orders, with the relaxed crystal held. 25 runs were made, in cells of up to 24 atoms. The k-meshes have 60 to 147 points.", "The Curie–Weiss temperature is much rougher than an ordering temperature, and can have the wrong sign where couplings compete.", "An element's sites are numbered as they come in the structure.", "The remaining notes are on the crystal's structure and ground state.", "r²SCAN can choose the wrong magnetic order, or give one to a crystal that really has none."], "caution": "Some of these results are doubtful; see the notes after them.", "values": {"neel_temperature_K": null}, "structure": {"cell": {"a": 8.902, "b": 6.819, "c": 4.965, "beta": 95.61}, "sites": [["K", "2a", 0, 0, 0], ["Cu", "2b", 0, 0.5, 0], ["Cu", "4f", 0.25, 0.25, 0.5], ["F", "4i", 0.1632, 0, 0.5783], ["F", "4i", 0.3245, 0, 0.1791], ["F", "8j", 0.0837, 0.3062, 0.2507]], "relaxed_in": "r²SCAN", "starting_structure": "a calculated one from the Alexandria database"}, "ground_state": {"method": "r²SCAN", "program": "dft", "energy_above_hull_meV_per_atom": 27, "magnetic_order": "antiferromagnetic"}, "notes_on_the_results": {"notes": ["This fit gave KCuF₃ five times its measured temperature, so with spins on Cu none of the figures below is given as a value.", "They are fitted to E = −Σ J e·e over pairs of unit vectors, so a positive J favours parallel spins. There are 16 couplings, out to 7.2 Å, which take in those of longer bonds. Of the couplings, 12 are too small to tell from none, and taken as none. The fit has no separate term for 4 bonds within that reach, the shortest at 6.98 Å, so their couplings are either missing or taken in by others. The fit misses the energies by 0.64 meV per spin, where those energies span 85 meV per spin. The spins are Cu1 2.0 and Cu2 1.0 μB, by the orders' net moments.", "The chief couplings in meV, each with the first atom's number of such neighbours and how their spins lie: Cu1–Cu2 −29.3 (4 at 3.60 Å, opposed), +2.3 (4 at 3.89 Å, parallel); Cu2–Cu2 −0.7 (2 at 5.61 Å, opposed); Cu1–Cu1 −0.9 (4 at 7.19 Å, parallel).", "All of one atom's couplings add up to: Cu1 +123, Cu2 +64.5 meV. In such a sum each counts as positive where it favours this order. In the model, parallel spins lie 79 meV per spin above this order, with the structure held.", "In the model this order is stable against every small turn, so no spiral, canting or other order lies lower.", "In a classical Monte Carlo (UppASD) it orders at 182 K, against 341 K in mean field. The Curie–Weiss temperature is −290 K for these classical spins.", "Magnons, by UppASD's linear spin-wave theory without anisotropy: their band is 134 meV wide, and long waves travel at 55 km/s in the fastest direction and 19 in the slowest.", "With the same couplings, quantum spins that all had one S would have mean-field and Curie–Weiss temperatures (S + 1)/S times as large as these classical ones. But the model's moments differ in size, and if the real spins do too, no such factor holds.", "The remaining notes are on the crystal's structure and ground state.", "Without a U, the gap in r²SCAN of a compound with moments on an open d shell can be several times too narrow."]}, "run_times": {"this_property": ["r²SCAN single point, 23 runs (spin-polarised): from 10 s (12 atoms, 147 k-points) to 41 s (24 atoms, 60 k-points) on 16 vCPUs (Intel Xeon), summing to 7.5 min.", "r²SCAN single point, 2 runs (12 atoms, 147 k-points, spin-polarised): 27 to 28 s each on 4 vCPUs (Intel Xeon).", "UppASD, classical Heisenberg Monte Carlo temperature scan with the model's ground state and spin waves (6 spins and 24 couplings per cell, supercells of some thousands of spins): 15 s on 16 vCPUs (Intel Xeon).", "Together these used 2.1 vCPU-hours."]}}